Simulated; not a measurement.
{"formula": "V2Ni2Rh", "space_group": "C2/m", "property": "magnetic moments under pressure", "method": {"name": "r²SCAN, from cells of slightly less and more volume with the shape and atoms relaxed, at 0 K", "program": "dft", "known_error": "In our tests of r²SCAN on three strongly magnetic metals, the net moment's fall with pressure was within 12% of the measured one in two of them, but three times too small in YFe₂, and in 29 crystals whose d ln m/d ln V was 1 or more, another meta-GGA found no magnetic order in half, and typically differed by a factor of two in the rest."}, "notes": ["The remaining notes are on the crystal's structure and ground state.", "r²SCAN can give a metal moments that are too large, or that the real one lacks, and can choose the wrong order."], "structure": {"cell": {"a": 8.125, "b": 3.619, "c": 5.789, "beta": 134.15}, "sites": [["V", "4i", 0.4171, 0, 0.2115], ["Ni", "4i", 0.195, 0, 0.5962], ["Rh", "2a", 0, 0, 0]], "relaxed_in": "r²SCAN", "starting_structure": "a calculated one from the Alexandria database"}, "values": {"log_moment_slope_with_log_volume": 2.43, "hydrostatic_bulk_modulus_GPa": 221}, "ground_state": {"method": "r²SCAN", "program": "dft", "energy_above_hull_meV_per_atom": 86, "magnetic_order": "antiferromagnetic"}, "notes_on_the_results": {"notes": ["With 2% less and more volume (steps of 0.02 in ln V), and the shape and atoms relaxed, in the same magnetic order, the pressure changes by +4.64 and −4.22 GPa, which is a bulk modulus of 221 GPa. Each 1% of volume changes a by 0.30%, b by 0.34% and c by 0.32%, and the angles too.", "The integral of the spin density's size, which is 0.46 μB per atom, changes by −4.75% when squeezed and by +4.95% when stretched, so d ln m/d ln V is 2.43."]}, "run_times": {"this_property": ["r²SCAN relaxation in a fixed cell, 9 runs (10 atoms, 800 k-points, spin-polarised): from 54 s (1 step) to 2.1 min (4 steps) on 16 vCPUs (Intel Xeon), summing to 12 min."]}}